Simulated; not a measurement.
{"step": "AlH2F* → AlHF* + H*", "face": "RuAl(110)", "about": "Part of a network of reactions for the thermal atomic layer deposition of RuAl on itself. The slab was cut from the crystal at rev-vdW-DF2's lattice (a = 2.993 Å), and is 6.3 Å thick, with its lowest 50% of atoms held and Al and Ru outermost. In rev-vdW-DF2 its surface energy is 42% above that of the lowest face that was tried, (100), at chemical potentials midway between those of the film's equilibria with its two neighbouring solids. In rev-vdW-DF2's tests of this slab with Cl, CO and an adatom, a finer k-mesh than the energies' moved an energy of adsorption by up to 0.007 eV (0.4%), a wider cell (where the site was the same) by 0.01 eV (0.6%), and more held layers by 0.05 eV (2.7%), where the percentages are of those energies' mean size. The clean slab has no moment in rev-vdW-DF2, but r²SCAN+rVV10 has a magnetic state that is 1 meV an atom lower, which isn't used.", "method": "Plane-wave PAW DFT in our DFT code. rev-vdW-DF2 made the structures and vibrations, from starts that learned potentials proposed, and r²SCAN+rVV10, optB88-vdW and RPBE are single points on those structures. optB88-vdW is close kin to rev-vdW-DF2, so their agreement shows little, and RPBE has no dispersion, so it binds large fragments too weakly. A star marks what is adsorbed. Each fragment is alone in its cell on a clean face, where a film that grows is crowded and rough. Energies are electronic, with no zero-point energy unless they say so. The slab is Al32Ru32, with its lowest 32 atoms held, in a cell of 1.01 nm² by 22.5 Å, with a dipole correction. Its k-mesh is 2×2 shifted for structures and 3×3 for energies, which are extrapolated from a Gaussian smearing of 0.2 eV. Each energy had a search for lower electronic states. rev-vdW-DF2's also tested for a magnet, and the other methods have spin only where it found one. Wavenumbers are with the slab held still, so by the reduced mass the stretch of a bond to one of its atoms is too low, by up to about half where that atom is much the lighter. Reactants and products are each at their lowest found, and apart, from runs that aren't among those timed here. Free molecules and solids were relaxed in rev-vdW-DF2 too, in cells and meshes of their own, and each method has one cutoff for them and the slab. Atoms count as bonded within 1.22 times the sum of their covalent radii plus 0.1 Å, and hollows of different stacking aren't told apart.", "search": "The learned potential PET-MAD began 18 scans and 40 guesses with the bonds half made, and refined the lowest, which it also tried at 24 other places. Another learned potential climbed from 32 copies of the lowest tops. DFT tried 1 of the lowest paths, and a lower one may exist. Moves between sites and conformers are taken to be faster than the step. One calculator jumped between all these structures, which is the likely cause of any warning on its trajectory's energy.", "known_errors": ["Against 15 barriers of small molecules on Ru, Rh, Ir and NiAl, derived from measurements (three are those of functionals that match molecular beams, one of them RPBE), the mean absolute error was 0.41 eV (46% of the mean size) in rev-vdW-DF2, 0.50 (55%) in r²SCAN+rVV10, 0.35 (39%) in optB88-vdW and 0.16 (18%) in RPBE. On average rev-vdW-DF2 put the 7 from the gas 0.56 eV (77%) too low, the 5 splittings on the surface 0.29 eV (31%) too low and the 3 recombinations 0.28 eV (22%) too high. In rev-vdW-DF2, 29 differences between them of over 0.2 eV (0.87 on average) were 58% off, and 86% had the right sign. So rev-vdW-DF2 missed our pass mark (0.2 eV and 25%, with differences under 50% off and 85% right in sign). RPBE met it. Trends between faces are barely tested. No measured case had a halogen, a precursor or a large ligand, or was on Mo or a silicide.", "In all 26 whole reactions that were checked against tabulated enthalpies (of metal halides, carbonyls and RuO₄), all four methods put the way from the gaseous precursor to the film too far uphill, by a mean 1.6 to 1.9 eV a molecule (47% to 57% of the mean size). Their spread doesn't show this error, and how it's shared among the steps is unknown.", "A random 162 steps were searched again on PET-MAD alone, about three times as hard and from another seed. In rev-vdW-DF2 its top was over 0.1 eV lower (about 14% of a typical barrier) in 24, and that much higher in 11. Only 10 of the lower ones were converged saddles that lead to the products, and those were at most 0.5 eV lower.", "As a test of the program alone, VASP made r²SCAN+rVV10 single points on the same structures for 1099 steps of smaller fragments without spin. Its barriers differed from our DFT code's by a mean 0.004 eV (0.6% of their mean size), and by at most 0.03."], "outcome": "The top is a saddle that was converged on DFT's forces, with a negative curvature along its mode. DFT relaxations from its two sides gave the structures before and after it. Those could stop at 0.05 eV/Å, so either may be a shelf and no true minimum.", "top_above_the_reactants_eV": {"rev-vdW-DF2": 0.03, "r²SCAN+rVV10": 0.04, "optB88-vdW": 0.04, "RPBE": 0.04, "range": "0.01 eV, of values near zero (0.01 eV without RPBE)"}, "top_above_the_free_molecule_eV": {"rev-vdW-DF2": -3.74, "r²SCAN+rVV10": -4.27, "optB88-vdW": -3.55, "RPBE": -3.25, "range": "1.02 eV, 28% of their mean size (0.72 eV without RPBE)", "signs": "agree"}, "reaction_energy_eV": {"rev-vdW-DF2": 0.04, "r²SCAN+rVV10": 0.03, "optB88-vdW": 0.05, "RPBE": 0.07, "range": "0.04 eV, of values near zero (0.02 eV without RPBE)", "signs": "too near zero to tell"}, "rates": {"about": "By transition-state theory, at kT/h over the highest in free energy of the top and the two sides, with no tunnelling, diffusion or count of equivalent paths. Where two fragments meet, a constant is per site, and is to be multiplied by both coverages. The adsorbate's atoms vibrate harmonically on a rigid slab, with imaginary modes and those under 50 cm⁻¹ raised to that, which understates the entropy of what is loosely bound.", "°C": [200, 300, 400], "forward": {"rev-vdW-DF2_zero_point_change_to_the_top_eV": -0.04, "rev-vdW-DF2_prefactor_over_the_top_at_300_°C_per_s": "1.0e+13", "log10_rate_constant_per_s": {"rev-vdW-DF2": [12.4, 12.5, 12.6], "r²SCAN+rVV10": [12.5, 12.6, 12.7], "optB88-vdW": [12.3, 12.4, 12.6], "RPBE": [12.1, 12.3, 12.4], "range": [0.4, 0.3, 0.3], "range_without_RPBE": [0.2, 0.2, 0.1]}}, "backward": "In every method its free energy only falls, so it's at the theory's ceiling of kT/h, about 1e13 per s.", "from_the_gas": {"about": "Of an ideal gas that is trapped at every collision, and then either leaves or takes this step, on 15 sites a nm².", "collisions_per_site_and_s_at_10_Pa": [12000.0, 11000.0, 9800.0], "log10_chance_per_collision": {"rev-vdW-DF2": [0.0, 0.0, 0.0], "r²SCAN+rVV10": [0.0, 0.0, 0.0], "optB88-vdW": [0.0, 0.0, 0.0], "RPBE": [0.0, 0.0, 0.0], "range": [0.0, 0.0, 0.0], "range_without_RPBE": [0.0, 0.0, 0.0]}}}, "in_rev-vdW-DF2": {"apart": {"AlH2F*": "Al to 2 Al and 2 Ru; H to 1 Ru (×2)", "AlHF*": "Al to 2 Al and 2 Ru; H to 1 Ru", "H*": "H to 2 Ru"}, "along_the_path": {"before": {"eV_against_the_top_on_the_structures_mesh": -0.03, "parting_Al1–H3_Å": 2.01, "bonded": "Al to 2 Al and 2 Ru; H to 1 Ru (×2)"}, "top": {"eV_against_the_top_on_the_structures_mesh": 0.0, "parting_Al1–H3_Å": 2.44, "bonded": "Al to 2 Al and 2 Ru; H to 1 Ru (×2)"}, "after": {"eV_against_the_top_on_the_structures_mesh": -0.11, "parting_Al1–H3_Å": 3.09, "bonded": "Al to 2 Al and 2 Ru; H to 2 Ru; H to 1 Ru"}}, "at_the_top": {"bonds_to_the_slab_Å": {"Al1–Ru(s)": [2.42, 2.44], "Al1–Al(s)": [2.89, 2.89], "H3–Ru(s)": [1.66], "H4–Ru(s)": [1.67]}, "own_bonds_Å": {"Al1–F2": 1.66, "Al1–H4": 1.99}, "bader_charge_e": 0.58, "bader_charges_e": {"Al1": 1.98, "F2": -0.87, "H3": -0.2, "H4": -0.33}, "work_function_eV": {"clean": 4.91, "with_it": 5.41}, "d_band_centre_of_the_bonded_atoms_when_clean_eV": -0.83, "largest_move_of_a_slab_atom_Å": 0.15, "wavenumbers_cm-1": "375i 59 108 181 204 234 257 259 617 828 1757 1769", "structure_Å": "Al1 0.00 0.00 1.95; F2 0.05 0.05 3.61; H3 1.51 1.87 1.50; H4 -1.14 -1.61 1.72; Al(s) -1.74 1.19 -0.03; Al(s) 1.69 -1.24 -0.04; Ru(s) -0.92 -1.30 0.10; Ru(s) 0.89 1.26 0.08"}}, "notes": ["No barrier was sought between the gas and its adsorbed state."], "run_times": ["a search for a fragment's poses with the learned potential PET-MAD (68 atoms): 202 s on 16 vCPUs (Intel Xeon).", "a search for a step's saddles with the learned potential PET-MAD (68 atoms): 283 s on 16 vCPUs (AMD EPYC).", "rev-vdW-DF2 search for a saddle and its ends in our DFT code, with the learned potential PET-MAD choosing the steps (68 atoms): 205 s on 16 vCPUs (Intel Xeon).", "rev-vdW-DF2 relaxation of a slab in our DFT code (64 atoms): 22 s on 16 vCPUs (AMD EPYC).", "rev-vdW-DF2 single point on a slab in our DFT code, with a search for lower electronic states, 3 runs (64 to 68 atoms): 40 to 566 s each on 16 vCPUs (Intel Xeon).", "r²SCAN+rVV10 single point on a slab in our DFT code, with a search for lower electronic states, 2 runs (64 to 68 atoms): 60 to 66 s each on 16 vCPUs (AMD EPYC).", "optB88-vdW single point on a slab in our DFT code, with a search for lower electronic states, 2 runs (64 to 68 atoms): 40 to 61 s each on 16 vCPUs (Intel Xeon).", "RPBE single point on a slab in our DFT code, with a search for lower electronic states, 2 runs (64 to 68 atoms): 22 to 62 s each on 16 vCPUs (Intel Xeon).", "searches for saddles and their ends with a learned potential, and not DFT (68 atoms): 25 s on one shared H100.", "rev-vdW-DF2 force constants of an adsorbate by finite differences in our DFT code (68 atoms): 234 s on 16 vCPUs (AMD EPYC)."]}